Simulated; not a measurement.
{"formula": "SrSeO3", "space_group": "P2_1/m", "property": "point defect", "of": {"defect": "C on O's site", "site": ["O", "2e", 0.8275, 0.25, 0.8899]}, "method": {"name": "r²SCAN supercell at one k-point, searched from several starting structures in PBEsol, corrected for its size, and set against HSE06's band edges", "program": "VASP 6.6.1, with our DFT code for the band edges and the permittivity, and pydefect 0.10.1 for the correction", "known_error": "Twenty-four acceptors' levels were 0.26 eV from measured ones on average, and mostly too deep; formation energies were 0.5 eV off for Schottky and Frenkel pairs, nearly all in halides, and a like calculation of neutral oxygen vacancies was 0.8 eV off."}, "notes": ["The remaining notes are on the crystal's structure and ground state.", "The gap in r²SCAN is typically 20 to 30% too narrow, by our tests."], "caution": "Some of these results are doubtful; see the notes after them.", "values": {"stable_charges": null, "transition_levels": null, "formation_energy_with_fermi_level_at_valence_band_top_eV": null, "formation_energy_with_fermi_level_in_mid_gap_eV": null}, "structure": {"cell": {"a": 4.469, "b": 5.476, "c": 6.55, "beta": 107.23}, "sites": [["Sr", "2e", 0.1563, 0.25, 0.2997], ["Se", "2e", 0.4326, 0.25, 0.8422], ["O", "2e", 0.8275, 0.25, 0.8899], ["O", "4f", 0.3222, 0.0103, 0.6708]], "relaxed_in": "r²SCAN", "starting_structure": "a measured one from the Crystallography Open Database"}, "ground_state": {"method": "r²SCAN", "program": "our DFT code", "energy_above_hull_meV_per_atom": 0, "magnetic_order": "none"}, "notes_on_the_results": {"notes": ["Charges from +4 to −2 were calculated, in a supercell of 60 atoms whose images lie 10.5 Å apart. There, at one mean-value k-point, away from Γ, VASP relaxed 24 defect structures with PBEsol, and then, with r²SCAN, the best at each charge that the defect held. A relaxation stops, often at its first step in the second functional, once it is predicted to gain under 4 meV more in the first or 8 meV in the second, and that gain is counted. One that runs out of steps may have up to 50 meV left. The size correction (after Kumagai and Oba) uses a static permittivity of 7.7 to 18.5 by axis. Of two sites it is on the one that is lowest at a charge of −2, by 0.34 eV in PBEsol. Its other charges were started only there, and on another site its levels may differ.", "The band edges are HSE06's, by our DFT code, 5.1 eV apart. Aligned by the mean electrostatic potential, HSE06's valence-band top lies 0.60 eV below r²SCAN's, and its conduction-band bottom 0.34 eV above r²SCAN's, whose gap is 4.21 eV with the supercell's settings. Unless it is said below, a deep level stays put while those edges move, so its depth changes by that edge's shift.", "The defect's levels aren't settled, since at a charge of +2 the whole cell rearranged. Started from the same rearrangement, the perfect supercell gains nothing that matters in PBEsol, so the rearrangement is the defect's own, and reaches too far for this cell.", "The study goes on without counting those runs of the defect, so none of the numbers below is settled. As the Fermi level rises through the gap, the defect's charge goes from +4 to +1, then 0, then −2. (+4/+1) lies 1.18 eV above the valence-band top and 3.96 eV below the conduction-band bottom. It takes more than one electron at once (negative U), and there the charge +3 lies 0.10 eV higher and +2 lies 0.92 eV higher. (+1/0) lies 2.02 eV above the valence-band top and 3.13 eV below the conduction-band bottom. (0/−2) lies 3.85 eV above the valence-band top and 1.29 eV below the conduction-band bottom. It takes more than one electron at once (negative U), and there the charge −1 lies 0.11 eV higher.", "At a charge of −2, it has 1 O at 1.26 Å, where O had 1 Se at 1.70 Å (of which 1 Se is now 1.93 Å away), and one O atom has moved 2.6 Å off its site. At a charge of 0, it has 1 O at 1.28 Å and 1 Se at 1.87 Å, where O had 1 Se at 1.70 Å, and lies 0.5 Å off the site, and one O atom has moved 3.4 Å off its site. At a charge of +1, with one unpaired electron and 76% of the atoms' spin on one C, one O and one Se, it has 1 O at 1.23 Å and 1 Se at 1.88 Å, where O had 1 Se at 1.70 Å, and lies 0.7 Å off the site, and one O atom has moved 3.1 Å towards the defect's site. At a charge of +4, it has 1 O at 1.16 Å, where O had 1 Se at 1.70 Å (of which 1 Se is now 4.05 Å away), and lies 2.8 Å off the site, and one Se atom has moved 0.9 Å away from the defect's site.", "Formation energy, not settled: 5.36 eV with the Fermi level in mid-gap (−0.21 eV at the valence-band top and 2.77 eV at the conduction-band bottom), under the conditions of growth that favour the defect most, with chemical potentials, counted from the elements at 0 K, of −2.06 eV for C and −1.84 eV for O, in equilibrium with elemental Se, solid SrSe from the Materials Project and solid SrCO₃ from the Materials Project. Where the energy is below zero, the defect would form until it had moved the Fermi level.", "At a charge of +1 the defect can capture an electron from the conduction-band bottom, which frees 3.13 eV. Its luminescence isn't settled, since its levels aren't, so these numbers are only for information. The atoms then move, by 4.5 amu^½ Å in mass-weighted distance, and give 1.13 eV to phonons, so the emission peaks at 2.00 eV. Of that relaxation, 0.42 eV is the correction for the cell's size, mostly for the ions' polarisation beyond it. The motion and its forces are only those within the cell. By the forces that set off that motion, the phonons' mean energy is 77 meV, and so the Huang–Rhys factor is 15. That makes the band 0.70 eV wide at half its height in the cold, and 0.73 eV at 300 K. The two states' parabolas cross 0.89 eV up, which is the classical barrier to capture without light. Any error in HSE06's gap passes into these energies.", "At a charge of +2 at least one starting structure didn't settle, or rearranged the whole cell, and is left out.", "These further numbers aren't settled. Another state at a charge of +2 isn't counted, since the whole cell rearranged. If it is counted, then by r²SCAN's own states, at +4, +3, +2, +1, 0, −1 and −2, the uncounted state at a charge of +2 misses being stable by 0.50 eV.", "No charge more positive than +4 was calculated, though it may reach one, so a level may be missing, and the formation energy too high. At a charge of +4 it has moved so far that it is really an interstitial beside a vacancy. Only the nearest neighbours are listed, so longer bonds may be left out."]}, "run_times": {"this_property": ["Our DFT code, r²SCAN single point (10 atoms, 60 k-points): 7 s on 4 vCPUs (AMD EPYC).", "Our DFT code, HSE06 single point with band energies (10 atoms, 36 k-points, bands at 2 k-points): 23 s on 16 vCPUs (AMD EPYC).", "Our DFT code, r²SCAN single point with band energies (10 atoms, 144 k-points, bands at 4 k-points): 6 s on 4 vCPUs (AMD EPYC).", "Our DFT code, r²SCAN DFPT Γ-point phonons, permittivity and Born charges with their ground state (10 atoms, 60 k-points, further k-points of its own for the field's response): 18 s on 16 vCPUs (AMD EPYC).", "pydefect, finite-size charge corrections, 36 runs: 2 to 4 s each on 4 vCPUs, summing to 85 s.", "Its runs, timed or not, include those on the perfect crystal, and any on an element, but not those behind its hull of competing phases."]}}